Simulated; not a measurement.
{"formula": "Pd7As2Se2", "space_group": "C2/m", "property": "optical response and colour of a metal", "method": {"name": "r²SCAN", "program": "dft", "known_error": "In our tests on 21 metals, its reflectance near 633 nm missed the measured one by 4 percentage points in the median, but by 19 to 28 in copper, TiN and AuAl₂, and in an earlier test by 38 in VN."}, "notes": ["The spectrum is that of independent particles, without local fields or spin–orbit coupling. The free electrons' damping isn't calculated, but taken as 0.1 eV. The transitions between bands are smeared by 0.1 eV, and their lifetimes, which would smooth peaks and dips, are left out.", "A reflectance is a flat surface's at normal incidence, and the colour is that of its mirror reflection in daylight. They and ε are means over polarisations. The film is free-standing and has that mean ε, and the sunlight is AM1.5G. The sphere is far smaller than the wavelength, and a value for a range is a mean over photon energy.", "The lowest plasmon is taken as the first energy at which ε₁ rises through zero with an ε₂ under 2, or under 5 if that zero is sharp. The strongest peak of energy loss can lie far higher. Over 8 eV ε₁ often grazes zero, so the plasmon can be many eV wide, and another zero could have counted. Its energy hasn't been tested against measurement."], "values": {"unscreened_plasma_energy_of_free_electrons_eV": 3.45, "least_unscreened_plasma_energy_over_polarisations_eV": 3.01, "polarisation_of_plasmon_and_onset": "in the direction in which the crystal conducts best", "lowest_plasmon_eV": 18.12, "interband_onset_eV": null, "reflectance_percent": {"450 nm": 47, "550 nm": 50, "633 nm": 56, "650 nm": 57}, "permittivity_at_633_nm": {"ε1": -4.1, "ε2": 17}, "interband_ε2": {"0.5 eV": 61, "0.75 eV": 50, "1 eV": 37, "1.25 eV": 28, "1.5 eV": 24, "2 eV": 16, "3 eV": 11, "5 eV": 6.6}, "plasmonic_quality_−ε1/ε2_at_633_nm": 0.24, "colour_CIELAB": {"L*": 77, "a*": 2, "b*": 4, "C*": 5}, "sunlight_absorbed_by_an_opaque_piece_percent": 42, "daylight_through_a_10_nm_film_percent": 30, "width_of_hyperbolic_range_eV": 0.0, "absorption_of_a_small_sphere_in_water_um2_per_um3": {"400 to 700 nm": 19, "700 to 1350 nm": 5.5}, "mean_interband_ε2_from_800_to_2500_nm": 39}, "structure": {"cell": {"a": 7.563, "b": 9.887, "c": 5.518, "beta": 111.94}, "sites": [["Pd", "2a", 0, 0, 0], ["Pd", "4i", 0.4094, 0, 0.2099], ["Pd", "8j", 0.1782, 0.2594, 0.2035], ["As", "4h", 0, 0.3054, 0.5], ["Se", "4i", 0.1945, 0, 0.7447]], "relaxed_in": "r²SCAN", "starting_structure": "a calculated one from the Alexandria database"}, "ground_state": {"method": "r²SCAN", "program": "dft", "energy_above_hull_meV_per_atom": 108, "magnetic_order": "none"}, "notes_on_the_results": {"notes": ["The free electrons' plasma energy is 3.45 eV (4.1 at 17° from a, 3.1 at 39° from c and 3.0 along b). The plasmon is given for light polarised in the direction in which the crystal conducts best. That polarisation's ε₁ first rises through zero at 2.79 eV, but with an ε₂ of 11 that is too damped to count as a plasmon. The lowest zero that is sharp, or has little loss, is the plasmon at 18.12 eV.", "For light polarised in the direction in which the crystal conducts best, the ε₂ of the transitions between bands is already over 1 at 0.3 eV, the lowest energy that is looked at, so no onset is given. A clear window, in which it stays under 1 just above the plasmon, is looked for only where the plasmon lies under 5 eV.", "The absorption of a small sphere of it in water has no strong, clear peak between 0.5 and 5 eV, but rises to 64 μm² per μm³ by 5 eV. The sphere's plasmon needs ε₁ near −3.5 and a small ε₂.", "From 2.23 eV to 4.49 eV, ε₁ is negative for one polarisation and positive for another, and that is the widest of several such stretches. But to count as hyperbolic it has to be larger in size than ε₂ in both, and no such range is 0.05 eV wide. Within that stretch it comes nearest at 3.16 eV, where ε is −2.0 + 9.3i along b and 1.7 + 11i at 11° from c."]}, "run_times": {"this_property": ["r²SCAN single point with independent-particle optics (11 atoms, 324 k-points, 187 bands, k·p interpolation between the k-points): 48 s on 16 vCPUs (AMD EPYC)."]}}